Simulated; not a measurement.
{"property": "XPS core-level shifts at a defect", "host": "β-Ga₂O₃", "formula": "Ga2O3", "space_group": "C2/m", "defect": "an interstitial C", "symbol": "C_i(+4)", "charge": 4, "series": ["Core-level shifts of the host's atoms around an interstitial guest in β-Ga₂O₃"], "method": "Every value is calculated by DFT, and not measured, in the plane-wave PAW program VASP 6.6.1. The cell has 170 sites, on a lattice from r²SCAN in our DFT code, with one mean-value k-point, a cutoff of 410 eV, a finer grid for the density than usual and the PAW files C, Ga_d_GW and O. The start is the lowest state of this charge in an earlier search of many sites, shapes and spins, in r²SCAN and HSE06. Its relaxation is in the meta-GGA r²SCAN, as a closed shell. That state's bonds, charges and core levels are used to choose at most three atoms, within 5.5 Å of the defect. On that structure, r²SCAN, the screened hybrid HSE06 and the GGA PBEsol give each one's binding energy as the difference of two total energies (ΔSCF), without and with a whole core hole. Its electron leaves the cell, the valence electrons relax, and the atoms and the other core electrons are held. The hole has no spin, and there is no spin–orbit coupling. Such an energy holds a constant of the PAW file, so only its shift is given, from a reference in the same supercell. Our own code aligns each cell with the perfect one by its far atoms' core levels, and takes out the potential of a charged defect's images, as Kumagai and Oba's point charges (Phys. Rev. B 89, 195205) in the crystal's calculated static permittivity. Bader charges are from critic2, with the smooth valence density summed in the whole density's basins, so they can differ from all-electron ones. The warm-ups start from neutral atoms' density, which in a charged cell draws a harmless warning from VASP's mixer (BRMIX).", "definitions": "A positive shift is to a higher binding energy. It's that between two peaks of one sample, with one Fermi level, in the limit of few defects. A defect that moves the Fermi level also moves all the peaks together, which isn't counted. A charged defect's own potential is counted, with no screening by free carriers or by a nearby defect of the other sign. The initial-state part is from the Kohn–Sham core level in the ground state, and the screening part is the rest, which is negative where the electrons screen the hole better than at the reference. The final state is the one that an SCF with a closed shell reached, and there are no satellites, widths or intensities. Few atoms lie beside a dilute defect, so a shift doesn't show that its peak could be seen. A small v is a vacancy.", "lab_check": "This method missed its lab check, whose mark was a mean miss of 25%. On 36 shifts of a host's atom with one or two known bonds changed, r²SCAN's mean miss was 0.63 eV, or 56% of the measured shifts' mean size (59% in HSE06 and 52% in PBEsol). Of the 34 that were measured at 0.3 eV or more, it gave 33 the right sign and 1 almost no shift, but it gave the smaller shift of Si–H in silicon the wrong sign. All are lines of O, C, Si, Ge or As, so no metal's line was checked, and none was measured at a lone defect in a bulk crystal. They are of the same bond at a surface, at an interface or in a film, where its strain, screening and charge differ. Our shift was too large in 13 of the 14 where our defect was charged (mostly O–H), and too small in 15 of the 22 where it was neutral. On 6 shifts between two forms of a guest, mostly in heavily doped or implanted samples, r²SCAN's mean miss was 2.55 eV (89%), with every sign right. Most of that miss is from two shifts in SiO₂ between forms of opposite charge, which it made about 2.5 times too large.", "known_error": "In our tests in r²SCAN, a cell about twice as large moved 35 shifts at 16 charged defects by a mean 0.02 eV (1.5% of their mean size) and at most 0.08, and 12 shifts at 6 neutral ones by a mean 0.04 eV (6%) and at most 0.15, at a deep defect in silicon. A cutoff of 600 eV with harder PAW files for the light elements moved 20 shifts by a mean 0.01 eV (0.7%). Like atoms' core levels in the perfect cells differ by up to 0.04 eV, and mostly by under 0.01, so a shift of under 0.1 eV means little. Searching 47 defects again, with three times the random moves, found a state that was over 0.1 eV lower at 5 of their 154 stable charges (3%), all in oxides.", "notes": ["C's own line isn't given, as this defect is the reference for C's other forms in this crystal."], "lines": [{"line": "O 1s", "atom": "O2", "which": "the O whose bonds the defect changes most, or one of several such, which is on or near a site of its own, 1.3 Å from the nearest part of the defect", "neighbours_in_r²SCAN": "1 C at 1.29 Å and 1 Ga at 2.14 Å", "Bader_charge_in_r²SCAN_e": -1.28, "against": "the line of O on the same kind of site in the perfect crystal", "shift_eV": {"r²SCAN": 4.22, "HSE06": 4.3, "PBEsol": 3.95}, "shift_from_the_mean_line_of_all_its_sites_eV": {"r²SCAN": 4.0, "HSE06": 4.07, "PBEsol": 3.73}, "agreement_between_methods": "The three methods agree on the sign. They span 0.35 eV, or 8% of their mean size.", "parts_in_r²SCAN_eV": {"initial_state": 3.81, "screening": 0.41}, "alignment_and_images_included_in_r²SCAN_eV": 1.2, "reference_sites_in_r²SCAN": [{"share": 0.33, "neighbours": "4 Ga at 1.87 to 2.08 Å", "Bader_charge_e": -1.31, "shift_from_the_mean_eV": 0.1}, {"share": 0.33, "neighbours": "3 Ga at 1.84 to 1.94 Å", "Bader_charge_e": -1.3, "shift_from_the_mean_eV": 0.12}, {"is_this_atom's": true, "share": 0.33, "neighbours": "3 Ga at 1.84 to 1.94 Å", "Bader_charge_e": -1.3, "shift_from_the_mean_eV": -0.22}]}, {"line": "Ga 2p", "atom": "Ga6", "which": "the Ga whose bonds the defect changes most, or one of several such, which is on or near a site of its own, 2.6 Å from the nearest part of the defect", "neighbours_in_r²SCAN": "6 O at 1.84 to 2.36 Å", "Bader_charge_in_r²SCAN_e": 1.96, "against": "the line of Ga on the same kind of site in the perfect crystal", "shift_eV": {"r²SCAN": 2.33, "HSE06": 2.37, "PBEsol": 2.21}, "shift_from_the_mean_line_of_all_its_sites_eV": {"r²SCAN": 2.28, "HSE06": 2.33, "PBEsol": 2.14}, "agreement_between_methods": "The three methods agree on the sign. They span 0.16 eV, or 7% of their mean size.", "parts_in_r²SCAN_eV": {"initial_state": 2.39, "screening": -0.06}, "alignment_and_images_included_in_r²SCAN_eV": 1.17, "reference_sites_in_r²SCAN": [{"share": 0.5, "neighbours": "4 O at 1.84 to 1.87 Å", "Bader_charge_e": 1.91, "shift_from_the_mean_eV": 0.04}, {"is_this_atom's": true, "share": 0.5, "neighbours": "6 O at 1.94 to 2.08 Å", "Bader_charge_e": 2.0, "shift_from_the_mean_eV": -0.04}]}], "structure_in_r²SCAN": {"shape": "One C lies between the sites, with 3 O at 1.29 to 1.30 Å. Of the host's other atoms, these have drawn apart: Ga–O from 1.94 to 2.81 Å and Ga–O from 1.94 to 2.80 Å.", "largest_force_eV_per_Å": 0.03, "triplet_above_the_closed_shell_at_this_structure_and_k_point_eV": 3.44, "nearest_and_most_shifted_atoms": {"columns": "atom, x, y and z (Å from the defect's middle), Bader charge (e), and initial-state shift (eV; Ga 2p and O 1s) from its own site in the perfect crystal, or for one of the defect's own atoms from its reference", "rows": ["C1 0.000 0.000 0.000 +2.30 –", "O2 -1.229 0.002 0.402 -1.28 +3.81", "O3 0.628 -1.110 -0.220 -1.27 +3.53", "O4 0.627 1.114 -0.223 -1.27 +3.55", "O5 -0.514 -0.006 -2.449 -1.30 +1.73", "Ga6 1.484 0.003 -2.120 +1.96 +2.39", "Ga7 -2.127 0.000 -1.536 +1.90 +2.10", "Ga8 1.525 1.548 1.539 +1.92 +1.92", "Ga9 1.526 -1.539 1.550 +1.92 +1.93", "O10 2.469 0.005 1.570 -1.27 +1.55", "O11 0.023 -1.472 2.578 -1.30 +1.43", "O12 0.029 1.500 2.582 -1.30 +1.44", "Ga13 -1.877 -1.628 1.978 +2.00 +1.56", "Ga14 -1.881 1.654 1.979 +1.99 +1.55", "O15 3.133 0.003 -1.295 -1.28 +1.65", "O16 -1.439 -3.006 0.709 -1.28 +1.17", "O17 1.504 -1.583 -3.131 -1.29 +1.85"]}, "primitive_cell_Å": ["0.0000 3.0398 0.0000", "-1.3888 0.0000 5.6410", "6.1283 -1.5199 0.0022"], "supercell_matrix": [[-2, -2, -1], [-4, 1, 0], [1, -1, -2]], "nearest_image_Å": 12.6}, "run_times": ["r²SCAN relaxation in VASP, with core levels and a triplet's single point (171 atoms): 2,735 s on 16 vCPUs (AMD EPYC).", "r²SCAN relaxation of the perfect cell in VASP, with core levels (170 atoms): 1,010 s on 16 vCPUs (AMD EPYC).", "r²SCAN single point in VASP, and its Bader charges in critic2, 2 runs (170 to 171 atoms): 614 to 634 s each on 16 vCPUs (AMD EPYC).", "r²SCAN single points without a core hole and with each, in VASP, from a semilocal warm-up, 3 runs (170 to 171 atoms): 921 to 2,180 s each on 16 vCPUs (AMD EPYC).", "HSE06 single point without a core hole, in VASP, from a semilocal warm-up, 2 runs (170 to 171 atoms): 1,818 to 2,408 s each on 16 vCPUs (AMD EPYC, Intel Xeon).", "HSE06 single point with a core hole, in VASP, from a semilocal warm-up, 7 runs (170 to 171 atoms): 2,048 to 3,065 s each on 16 vCPUs (AMD EPYC, Intel Xeon).", "PBEsol single points without a core hole and with each, in VASP, from a semilocal warm-up, 3 runs (170 to 171 atoms): 679 to 860 s each on 16 vCPUs (AMD EPYC, Intel Xeon).", "PBEsol single point without a core hole, in VASP, from a semilocal warm-up (170 atoms): 371 s on 16 vCPUs (AMD EPYC)."]}